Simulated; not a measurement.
{"formula": "Ca2MgAs2", "space_group": "Cmc2_1", "property": "point defect", "of": {"defect": "interstitial Mg"}, "method": {"name": "r²SCAN+rVV10 supercell at one k-point, searched from several starting structures in PBEsol, corrected for its size, and set against HSE06's band edges", "program": "VASP 6.6.1, with our DFT code for the band edges and the permittivity, and pydefect 0.10.1 for the correction"}, "notes": ["Charges from +2 to 0 were calculated, in a supercell of 50 atoms whose images lie 11.0 Å apart. There, at one mean-value k-point, away from Γ, VASP relaxed six defect structures with PBEsol, and then, with r²SCAN+rVV10, the best at each charge that the defect held. A relaxation stops, often at its first step in the second functional, once it is predicted to gain under 4 meV more in the first or 8 meV in the second, and that gain is counted. One that runs out of steps may have up to 50 meV left. The size correction (after Kumagai and Oba) uses a static permittivity of 14.3 to 15.1 by axis.", "Only its likeliest places were calculated, so a lower one may have been missed. Only the nearest neighbours are listed, so longer bonds may be left out.", "The remaining notes are on the crystal's structure and ground state.", "The gap in r²SCAN+rVV10 is typically 20 to 30% too narrow, by our tests."], "caution": "Some of these results are doubtful; see the notes after them.", "structure": {"cell": {"a": 4.284, "b": 16.198, "c": 7.205}, "sites": [["Ca", "4a", 0, 0.0345, 0], ["Ca", "4a", 0, 0.2013, 0.3364], ["Mg", "4a", 0, 0.4022, 0.157], ["As", "4a", 0, 0.1767, 0.7513], ["As", "4a", 0, 0.4383, 0.7918]], "relaxed_in": "r²SCAN+rVV10", "starting_structure": "a calculated one, made by putting other elements into a structure from the Materials Project or the Crystallography Open Database and relaxing it with the learned potential PET-OMat"}, "values": {"host_band_gap_eV": 1.9, "stable_charges": [2, 1, 0], "further_charges_may_be_stable": true, "transition_levels": [{"charges": "+2/+1", "above_valence_band_eV": 1.81, "below_conduction_band_eV": 0.09, "kind": "shallow donor"}, {"charges": "+1/0", "above_valence_band_eV": 1.87, "below_conduction_band_eV": 0.02, "kind": "shallow donor"}], "formation_energy_with_fermi_level_at_valence_band_top_eV": {"+2": -1.61, "+1": 0.2, "0": 2.07}, "formation_energy_with_fermi_level_in_mid_gap_eV": 0.29, "growth_for_these_energies": {"favours_the_defect": "most", "chemical_potentials_from_elements_at_0_K_eV": {"Mg": 0.0}, "in_equilibrium_with": ["elemental Mg"]}, "opposite_growth": {"chemical_potentials_from_elements_at_0_K_eV": {"Mg": -0.99}, "in_equilibrium_with": ["solid CaMg₂As₂ from the Materials Project", "solid Ca₄As₃ from the Materials Project"], "adds_to_formation_energy_eV": 0.99}}, "ground_state": {"method": "r²SCAN+rVV10", "program": "our DFT code", "energy_above_hull_meV_per_atom": 0, "magnetic_order": "none"}, "notes_on_the_results": {"notes": ["Aligned by the mean electrostatic potential, HSE06's valence-band top lies 0.19 eV below r²SCAN+rVV10's, and its conduction-band bottom 0.12 eV above r²SCAN+rVV10's, whose gap is 1.59 eV with the supercell's settings. Unless it is said below, a deep level stays put while those edges move, so its depth changes by that edge's shift.", "The level (+2/+1) is shallow: no deeper state of its electron was found by a search that began in PBEsol, and a hydrogen-like model with a calculated band mass of 0.37 free-electron masses binds it by roughly 0.091 eV. The level (+1/0) is shallow: no deeper state of its electron was found by a search that began in PBEsol, and a hydrogen-like model with a calculated band mass of 0.37 free-electron masses binds it by roughly 0.023 eV.", "At a charge of +2, it has 4 As at 2.63 to 2.76 Å, 1 Ca at 3.07 Å and 1 Mg at 3.11 Å, and one Ca atom has moved 0.9 Å away from it.", "No run was made at a negative charge, since the search stops where PBEsol shows no level of the defect's own for more electrons, so such a state isn't ruled out.", "With the Fermi level less than 0.80 eV above the valence-band top its energy is below zero, so it would form until it had pushed the Fermi level back."], "on_the_method": {"known_error": "This sort of defect wasn't checked systematically, but donors' levels deeper than 0.1 eV were 0.4 eV from measured ones on average, and anion vacancies' 0.6 eV; formation energies were 0.5 eV off for Schottky and Frenkel pairs, nearly all in halides, and a like calculation of neutral oxygen vacancies was 0.8 eV off."}}, "run_times": {"this_property": ["Our DFT code, r²SCAN single point, 2 runs (10 atoms): 10 s (48 k-points) and 23 s (162 k-points) on 4 vCPUs (AMD EPYC).", "Our DFT code, r²SCAN single point with band energies, 4 runs (10 atoms, 48 k-points): from 9 s (bands at 7 k-points) to 32 s (bands at 67 k-points) on 4 vCPUs (AMD EPYC), summing to 66 s.", "Our DFT code, HSE06 single point with band energies (10 atoms, 48 k-points, bands at 2 k-points): 75 s on 16 vCPUs (AMD EPYC).", "Our DFT code, r²SCAN single point with band energies (10 atoms, 80 k-points, bands at 4 k-points): 14 s on 4 vCPUs (AMD EPYC).", "Our DFT code, r²SCAN DFPT Γ-point phonons, permittivity and Born charges with their ground state (10 atoms, 60 k-points, further k-points of its own for the field's response): 41 s on 16 vCPUs (AMD EPYC).", "pydefect, finite-size charge corrections, 6 runs: 2 s each on 4 vCPUs (Intel Xeon), summing to 12 s.", "Its runs, timed or not, include those on the perfect crystal, and any on an element, but not those behind its hull of competing phases."]}}